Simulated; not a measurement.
{"formula": "Fr6H5Br", "space_group": "C2/m", "property": "electric field gradients and quadrupole couplings", "method": {"name": "r²SCAN+rVV10", "program": "dft", "known_error": "In our tests on 74 crystals, 83 quadrupole couplings of various elements lay typically 10% from the measured ones, and within 25% four times in five, though small ones can be far off."}, "notes": ["The gradients are for atoms at rest. Vzz is the tensor's principal value of largest size. A coupling is the size of eQVzz/h, for the isotope's tabulated quadrupole moment Q (Stone, IAEA, INDC(NDS)-0833, 2021). A site's number counts its element's sites in the structure's order.", "We haven't compared a gradient at Fr1 and Fr2 with measurement, so the known error doesn't cover it.", "Our tests had no ²H.", "The values leave out spin–orbit coupling.", "The remaining notes are on the crystal's structure and ground state.", "Nearly all the compounds of Fr from which the hull is built are copies of like elements' compounds, so a missing competing phase is likelier than usual.", "The gap in r²SCAN+rVV10 is typically 20 to 30% too narrow, by our tests."], "caution": "Some of these results are doubtful; see the notes after them.", "structure": {"cell": {"a": 8.128, "b": 14.043, "c": 8.09, "beta": 109.73}, "sites": [["Fr", "4i", 0.2322, 0, 0.771], ["Fr", "8j", 0.2287, 0.1809, 0.2399], ["H", "2a", 0, 0, 0], ["H", "4g", 0, 0.3403, 0], ["H", "4h", 0, 0.1698, 0.5], ["Br", "2d", 0, 0.5, 0.5]], "relaxed_in": "r²SCAN+rVV10", "starting_structure": "a guess, made by putting other elements into another crystal's structure, with its cell estimated from like compounds, by learned potentials and a fit to DFT's volumes"}, "values": {"sites": {"Fr1": {"Vzz_1e21_V_per_m2": -9.59, "asymmetry": 0.89}, "Fr2": {"Vzz_1e21_V_per_m2": -9.85, "asymmetry": 0.3}, "H1": {"Vzz_1e21_V_per_m2": 0.058, "asymmetry": 0.43, "isotope": "2H", "quadrupole_coupling_size_MHz": 0.004, "highest_NQR_line_MHz": 0.0035}, "H2": {"Vzz_1e21_V_per_m2": -0.037, "asymmetry": 0.05, "isotope": "2H", "quadrupole_coupling_size_MHz": 0.0026, "highest_NQR_line_MHz": 0.002}, "H3": {"Vzz_1e21_V_per_m2": 0.014, "asymmetry": 0.85, "isotope": "2H", "quadrupole_coupling_size_MHz": 0.001, "highest_NQR_line_MHz": 0.0009}, "Br": {"Vzz_1e21_V_per_m2": -0.44, "asymmetry": 0.65, "Vzz_axis": "at 72° to its shortest bond (to Fr)", "isotope": "79Br", "quadrupole_coupling_size_MHz": 3.29, "highest_NQR_line_MHz": 1.76}}}, "ground_state": {"method": "r²SCAN+rVV10", "program": "dft", "energy_above_hull_meV_per_atom": 26, "magnetic_order": "none"}, "notes_on_the_results": {"notes": ["By Löwdin's projections, Br's p orbital along the axis of Vzz holds 1.93 electrons, and the two across it 1.93 each on average. These counts move charge from anions to cations, so they compare only between sites with like neighbours, and to about 0.03 electron. In our tests an imbalance of under 0.2 electron followed the gradient poorly.", "Where the asymmetry is near 1, Vzz's sign and axis say little."]}, "run_times": {"this_property": ["r²SCAN+rVV10 single point with electric field gradients (12 atoms, 96 k-points): 24 s on 16 vCPUs (Intel Xeon).", "r²SCAN+rVV10 single point (12 atoms, 96 k-points): 24 s on 16 vCPUs (Intel Xeon).", "Together these used 13 vCPU-minutes."]}}